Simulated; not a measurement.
{"formula": "KScGeTe3", "space_group": "P2_1/m", "property": "band gap", "method": {"name": "HSE06, without phonons or spin–orbit coupling, but for the values that name the coupling", "program": "dft", "known_error": "In our tests on 150 semiconductors to which it gave 1 to 4 eV, HSE06 missed the measured gap by 0.3 eV on average, and was up to about 1 eV too narrow in ionic ones."}, "notes": ["HSE06's band edges were sought on its k-mesh, at points where the ground state's bands lie at or near their edges, and where its own levels pointed to a narrower gap. So a place that symmetry doesn't fix is usually taken from those bands, and is only rough.", "The change that spin–orbit coupling makes to the gap is from HSE06 made self-consistent with it.", "In our tests on 16 gaps under 4 eV, HSE06 with the coupling was 0.2 eV narrower than measured on average, and it can be 1 eV narrower in an ionic crystal.", "Coordinates of k are in the reciprocal axes of the conventional cell."], "values": {"band_gap_eV": 1.19, "gap_type": "indirect", "valence_top_at": "near k = (0.5, 0.08, −0.48)", "conduction_bottom_at": "near k = (0.07, 0, 0.27)", "least_direct_gap_eV": 1.28, "least_direct_gap_at": "Γ", "band_gap_with_spin_orbit_eV": 1.07, "gap_type_with_spin_orbit": "indirect, but nearly direct", "least_direct_gap_with_spin_orbit_eV": 1.09}, "structure": {"cell": {"a": 8.949, "b": 4.147, "c": 11.17, "beta": 110.05}, "sites": [["K", "2e", 0.2247, 0.25, 0.2769], ["Sc", "2e", 0.6311, 0.25, 0.1577], ["Ge", "2e", 0.1183, 0.25, 0.5502], ["Te", "2e", 0.119, 0.25, 0.7882], ["Te", "2e", 0.6103, 0.25, 0.8934], ["Te", "2e", 0.6627, 0.25, 0.4316]], "relaxed_in": "r²SCAN+rVV10", "starting_structure": "a calculated one from the Alexandria database"}, "ground_state": {"method": "r²SCAN+rVV10", "program": "dft", "energy_above_hull_meV_per_atom": 12, "band_gap_eV": 0.92, "band_gap_with_spin_orbit_eV": 0.79, "magnetic_order": "none"}, "run_times": {"this_property": ["HSE06 single point with band energies (12 atoms, 48 k-points, bands at 6 k-points): 31 s on 32 vCPUs (Intel Xeon).", "HSE06 single point with band energies (12 atoms, 12 k-points, bands at 4 k-points): 27 s on 16 vCPUs (Intel Xeon).", "HSE06+SOC single point with band energies (12 atoms, 12 k-points, bands at 4 k-points): 94 s on 32 vCPUs (Intel Xeon).", "Together these used 74 vCPU-minutes."]}}